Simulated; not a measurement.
{"formula": "LaCeVN4", "space_group": "Cmcm", "property": "relaxed structure and formation energy", "method": {"name": "r²SCAN", "program": "dft", "known_error": "On compounds other than oxides and halides in our tests, it missed measured formation enthalpies by 0.06 eV per atom and volumes by 1.6% on average. Its competing phases and elements may have used any of our builds. Put on one zero, their energies agreed within 0.13 meV per atom in nine of ten, but about one magnetic run in fifty ended in another state."}, "notes": ["A learned potential took the relaxation's first steps, and DFT finished it. No distortion of lower symmetry was looked for, except any that an order of spins or orbitals brings, so the crystal may be unstable against one.", "The hull is built from a list of measured and predicted phases of these elements, in the same method. Most of those were relaxed by a learned potential and then loosely by DFT, which in a few left the potential's cell as it was.", "In our tests the cohesive energies of 22 transition metals missed by 0.4 eV per atom on average, and a compound carries its elements' errors in proportion.", "A label such as N1 counts that element's sites, in the structure's order.", "The formation energy is relative to double hcp La, fcc Ce, bcc V and N₂ molecules.", "Our list of phases has no other structure of this formula, so none was compared.", "r²SCAN leaves the 4f electron of trivalent Ce at the Fermi level, which can make an insulator a metal. A partly filled 4f shell has several states in r²SCAN, and a calculation can end in one that is up to 0.1 eV per atom above the lowest."], "caution": "Some of these results are doubtful; see the notes after them.", "structure": {"cell": {"a": 5.384, "b": 12.757, "c": 5.418}, "sites": [["La", "4c", 0, 0.1103, 0.25], ["Ce", "4c", 0, 0.3948, 0.25], ["V", "4c", 0, 0.7701, 0.25], ["N", "4c", 0, 0.5607, 0.25], ["N", "4c", 0, 0.91, 0.25], ["N", "8d", 0.25, 0.25, 0]], "relaxed_in": "r²SCAN", "before_relaxation": {"source": "a calculated one from the Alexandria database", "space_group": "Cmcm", "cell": {"a": 5.407, "b": 12.762, "c": 5.445}, "sites": [["La", "4c", 0, 0.1103, 0.25], ["Ce", "4c", 0, 0.3943, 0.25], ["V", "4c", 0, 0.7696, 0.25], ["N", "4c", 0, 0.5619, 0.25], ["N", "4c", 0, 0.9116, 0.25], ["N", "8d", 0.25, 0.25, 0]]}}, "values": {"formation_energy_eV_per_atom": -1.456, "energy_above_hull_meV_per_atom": 35, "cohesive_energy_eV_per_atom": 5.99, "band_gap_eV": 0.0, "states_at_fermi_level_per_eV_per_atom": 0.08, "unenhanced_sommerfeld_coefficient_mJ_per_K2_per_mol_of_atoms": 0.19, "density_g_per_cm3": 6.89, "volume_Å3_per_atom": 13.29, "magnetic_order": "none", "dimensions_of_bonding": 3, "is_polar": false, "nearest_neighbours_Å": {"V–N": 1.78, "Ce–N": 2.12, "La–N": 2.56}, "neighbours": {"La": "9 N at 2.56 to 2.77 Å, 4 V (2 at 3.11 and 2 at 3.38 Å), 7 Ce (1 at 3.63, 4 at 3.82 and 2 at 3.85 Å) and 2 La at 3.91 Å", "Ce": "9 N (1 at 2.12 and 8 at 2.66 to 2.77 Å), 4 V (2 at 3.13 and 2 at 3.43 Å), 7 La (1 at 3.63, 4 at 3.82 and 2 at 3.85 Å) and 2 Ce at 3.81 Å", "V": "6 N (1 at 1.78, 4 at 1.93 and 1 at 2.67 Å), 4 La (2 at 3.11 and 2 at 3.38 Å) and 4 Ce (2 at 3.13 and 2 at 3.43 Å)", "N1": "3 Ce (1 at 2.12 and 2 at 2.77 Å), 1 V at 2.67 Å and 2 La at 2.77 Å", "N2": "1 V at 1.78 Å, 3 La (1 at 2.56 and 2 at 2.72 Å) and 2 Ce at 2.70 Å", "N3": "2 V at 1.93 Å (180° apart), 2 La at 2.61 Å and 2 Ce at 2.66 Å"}, "shortest_distances_of_other_pairs_Å": {"V–V": 3.85}, "lowest_mixture_of_other_formulas": [{"formula": "La3V2N6", "space_group": "I4/mmm", "share_of_atoms": 0.524, "formation_energy_eV_per_atom": -1.533, "structure_is_from": "the Materials Project"}, {"formula": "Ce3VN5", "space_group": "I4/mcm", "share_of_atoms": 0.429, "formation_energy_eV_per_atom": -1.603, "structure_is_from": "Alexandria"}, {"formula": "N2", "space_group": "Pa-3", "share_of_atoms": 0.048, "formation_energy_eV_per_atom": -0.016, "structure_is_from": "the Materials Project"}], "energy_above_that_mixture_meV_per_atom": 35}, "notes_on_the_results": {"notes": ["The states at the Fermi level are averaged over about 0.1 eV. Its bands overlap so little that this average may be what gives it most of them, so they and the Sommerfeld coefficient are only rough.", "Through its 9 N, La shares faces with 5 Ce and 4 V, edges with 2 La and 2 Ce, and corners with 8 La and 1 V. Through its 9 N, Ce shares faces with 5 La and 4 V, edges with 2 La and 2 Ce, and corners with 8 Ce and 1 V. Through its 6 N, V shares faces with 4 La and 4 Ce, and corners with 1 La, 1 Ce and 4 V (V–N–V 180°).", "No lower state came from starting with parallel spins.", "It has no gap, as the valence and conduction bands overlap, by at least 0.12 eV.", "Its bands, in r²SCAN, touch or overlap only slightly, and that functional can close a real gap."]}, "run_times": {"relaxation_and_ground_state": ["The learned potential PET-OMat, first guess at the structure, which DFT may not use (14 atoms): 9 s on 4 vCPUs (AMD EPYC).", "r²SCAN single point, 2 runs (14 atoms): 9 s (200 k-points, light settings) and 26 s (75 k-points, spin-polarised) on 4 vCPUs (Intel Xeon).", "r²SCAN single point, 3 runs (14 atoms): from 10 s (200 k-points, spin-polarised, light settings) to 19 s (480 k-points) on 16 vCPUs (Intel Xeon), summing to 43 s.", "r²SCAN relaxation (14 atoms, 200 k-points, 8 steps): 12 s on 16 vCPUs (Intel Xeon).", "r²SCAN single point with band energies, 2 runs (14 atoms, 270 k-points): 11 s (bands at 207 k-points) and 21 s (bands at 676 k-points) on 16 vCPUs (AMD EPYC).", "r²SCAN single point with band energies, 2 runs (14 atoms, 270 k-points): 18 s (bands at 22 k-points) and 18 s (bands at 15 k-points) on 4 vCPUs (Intel Xeon).", "Together these used 29 vCPU-minutes."]}}